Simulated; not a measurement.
{"material": "amorphous SiO₂/largely crystalline HfO₂ with an oxide layer of 50% Gd and 50% Sm, at 3.6×10¹⁴ cations/cm²", "family": "thinner and thicker dipole layers between amorphous silica and largely crystalline hafnia", "design": {"dopant": "Sm", "codopant": "Gd", "share": 50, "cations": 4}, "added_cations_1e14_per_cm2": {"Gd": 1.81, "Sm": 1.81}, "method": "Learned potentials made this structure. NEP89 quenched the two films, and PET-MAD relaxed them, and then, with every mass set to 25 u, melted the middle of the stack at 5000 K, held it at 3200 K for 4.5 ps, cooled it to 1400 K in 9 ps and then to 100 K, and relaxed it. r²SCAN in VASP at 420 eV (PAW, Γ point, dipole correction) then relaxed it for up to 12 steps, towards 0.12 eV/Å. Atoms tagged 0 stayed where the potentials put them, and those tagged 2 moved as one body. A threshold shift is the vacuum step of a blank, which is the same stack with a layer of HfO₂, less this stack's. The learned potential is poor for open 4f shells, so it melted Y in place of Gd, and only the DFT relaxation tells the two apart. There Gd is trivalent, with its 4f electrons held in the core, so their levels are left out of the gap. The learned potential is poor for open 4f shells, so it melted Y in place of Sm, and only the DFT relaxation tells the two apart. There Sm is trivalent, with its 4f electrons held in the core, so their levels are left out of the gap. Our DFT code has no PAW file of Eu, Gd or Yb with 4f in the core, so VASP calculated these cells. The undoped ones are our DFT code's. The blank's layer has as many cations as this one. What HSE06 adds to the blank is taken from a blank with eight. No cell was tested for whether bonds still join the silica to the hafnia.", "check_against_measurements": "At this dose the method failed its check. With La, Al and Y, mean shifts from the blank were 0.165 V off, where predicting no shift gives 0.166, though the three came out in the measured order. From the stack with no layer, which wasn't the check's zero, they were 0.05 V off. The measured values were interpolated or scaled from other doses, and the other elements and quantities are unchecked at this one. Measured with Gd alone, in other stacks: about −0.35 V from a cap of unknown dose, though +0.11 V without the gate's silicon overlayer (Caraveo-Frescas et al., Applied Physics Letters, 2012). No measured shift was compared for Sm.", "limits": "There is no silicon channel, gate metal or fixed charge, and the layer was put at the interface by hand. The potentials have no explicit long-range electrostatics. PET-MAD's energies favour large dipoles more than r²SCAN's do, so it probably exaggerates differences between layers. The slab's free faces can set its gap. The melt's height is fixed by an assumed volume for each oxide, which the added thickness mostly repeats.", "note": "This is one small glass. Its step scatters from glass to glass by 0.6 to 1.2 V, depending on the layer, so only the mean of many is a prediction. A state's shares are of its weight inside VASP's PAW spheres, and another division would give other shares.", "caution": "Some of these results are doubtful; see the notes after them.", "zero_of_the_shifts": "The blank only adds HfO₂ to HfO₂, which should shift nothing, yet its vacuum step lies 0.21 ± 0.05 V from that of the stack with no layer, for an unknown cause. So the zero of these shifts is unsure by about that much, and those from the blank were mostly more negative than the measured ones.", "threshold_shift_of_all_cells_V": {"mean": -0.301, "standard_error": 0.076, "cells": 128, "mean_from_the_stack_with_no_layer": -0.088}, "r2SCAN": {"vacuum_step_hafnia_less_silica_eV": -1.476, "slab_gap_eV": 4.055, "highest_filled_state_shares": {"O": 0.92, "Si": 0.0, "Hf": 0.08, "Gd": 0.0, "Sm": 0.0}, "lowest_empty_state_shares": {"O": 0.15, "Si": 0.0, "Hf": 0.85, "Gd": 0.0, "Sm": 0.0}, "threshold_shift_V": -0.095, "largest_force_left_eV_per_angstrom": 0.091, "dopants": {"Gd": {"effective_coordination_number": 4.44, "oxygen_bond_angstrom": 2.218, "share_of_its_oxygens_on_Si": 0.5, "share_of_its_oxygens_on_Hf": 0.5}, "Sm": {"effective_coordination_number": 4.74, "oxygen_bond_angstrom": 2.286, "share_of_its_oxygens_on_Si": 0.5, "share_of_its_oxygens_on_Hf": 0.5}}, "Si_O_Si_bridges": 44, "oxygens_on_one_Si": 8, "O_O_bonds": 0}, "structure_from_the_learned_potentials": {"cell_angstrom": [10.5, 10.5, 28.0], "elements": "O O O O O Si Si O O O O O O O Si O O Si O O O Si Si Si Si O O Si O O O Si O Si O O O O O O O Si O O O Si O Si O O Si Si O O Si O Si O O Si Si O O O Si O Si O O Si O Si Hf Hf Hf Hf Hf O O O O Hf O O Hf O Hf Hf Hf O O O O Hf O Hf O O O O O O O O O O O O O O O Hf Hf O Hf O Hf O O O Hf O Hf O O O O Hf O Hf O Hf Hf Hf O O O O O O O O O Hf Gd Sm Gd O O O O O Sm O", "tags": "1110111100111110000111101000101100000110110110000100000100101100011000012121212121222121221112221112222122112112122122121111221111112122122122111111111111", "positions_angstrom": [[6.077, 3.366, 12.651], [2.612, 9.628, 10.749], [2.28, 4.635, 10.129], [6.349, 4.383, 5.829], [6.973, 9.072, 9.227], [3.006, 8.442, 11.845], [2.162, 3.823, 11.54], [4.307, 7.685, 11.137], [3.03, 7.819, 6.182], [0.044, 4.913, 8.56], [10.323, 0.313, 10.074], [9.651, 4.648, 12.191], [7.037, 7.926, 11.545], [5.732, 5.676, 11.855], [4.925, 2.436, 11.898], [4.617, 9.996, 6.35], [5.6, 1.878, 5.836], [1.66, 4.864, 8.616], [2.139, 3.711, 7.584], [1.714, 7.509, 12.128], [8.124, 10.28, 11.459], [5.888, 4.916, 13.257], [2.642, 9.812, 9.158], [7.954, 4.515, 6.094], [5.762, 7.019, 11.0], [3.749, 8.804, 8.531], [10.024, 2.492, 7.515], [2.183, 3.877, 5.963], [5.094, 2.375, 10.307], [4.959, 3.397, 7.909], [5.096, 1.089, 12.744], [9.796, 3.26, 11.441], [3.728, 3.622, 5.533], [8.817, 10.15, 6.23], [9.662, 0.844, 5.498], [1.021, 2.878, 5.368], [1.15, 9.013, 8.528], [7.396, 2.835, 15.07], [6.218, 6.623, 9.472], [2.187, 6.271, 8.021], [0.889, 2.869, 11.363], [2.897, 4.756, 14.367], [5.723, 0.973, 8.308], [9.343, 8.483, 9.99], [3.196, 0.937, 8.867], [6.803, 7.678, 8.381], [1.872, 5.429, 5.554], [10.202, 9.527, 9.012], [5.679, 7.827, 7.212], [2.598, 3.403, 15.203], [5.149, 3.364, 6.281], [10.038, 2.383, 5.887], [9.385, 9.998, 7.731], [8.171, 4.303, 7.709], [5.798, 0.552, 6.726], [3.42, 2.976, 12.049], [9.48, 3.697, 8.457], [8.848, 3.365, 5.348], [9.206, 1.88, 12.144], [4.233, 8.568, 7.016], [7.864, 8.937, 10.582], [9.141, 3.221, 9.951], [7.244, 10.468, 6.346], [8.555, 5.945, 5.577], [9.135, 7.288, 6.296], [2.005, 4.751, 12.911], [4.585, 1.966, 8.835], [8.223, 7.359, 7.655], [0.26, 7.228, 6.474], [1.817, 6.752, 6.51], [8.934, 8.699, 5.495], [9.695, 0.357, 11.594], [0.953, 1.378, 22.216], [5.397, 4.989, 18.474], [3.547, 3.128, 21.131], [10.173, 8.544, 18.469], [8.796, 6.628, 21.108], [3.545, 1.294, 17.05], [2.431, 4.876, 20.836], [6.347, 6.706, 18.876], [7.676, 4.878, 20.824], [2.63, 3.275, 17.247], [4.918, 3.132, 22.605], [7.36, 10.122, 22.641], [6.212, 1.376, 22.228], [8.937, 10.08, 19.081], [3.548, 6.629, 21.129], [7.768, 3.278, 16.865], [8.794, 10.127, 21.107], [2.104, 3.125, 22.652], [7.008, 5.613, 14.17], [6.752, 5.086, 16.925], [9.401, 8.987, 16.724], [6.213, 4.877, 22.225], [10.162, 3.127, 22.583], [0.957, 4.875, 22.218], [3.966, 8.368, 16.922], [5.976, 0.183, 15.254], [0.887, 10.379, 18.407], [4.957, 1.384, 20.646], [4.958, 8.378, 20.644], [7.361, 6.628, 22.639], [2.103, 6.628, 22.645], [3.797, 10.059, 19.034], [7.677, 8.377, 20.82], [10.205, 1.381, 20.626], [6.189, 2.913, 18.168], [8.982, 3.214, 18.948], [10.205, 8.382, 20.628], [4.012, 4.888, 17.002], [4.459, 4.926, 14.024], [6.214, 8.375, 22.223], [7.923, 6.389, 15.744], [7.361, 3.129, 22.641], [0.956, 8.379, 22.216], [3.811, 6.653, 18.928], [3.546, 10.131, 21.128], [4.917, 10.131, 22.6], [2.261, 6.075, 15.089], [2.102, 10.128, 22.649], [2.496, 9.861, 17.369], [9.461, 6.642, 18.852], [4.989, 1.313, 18.531], [6.199, 10.191, 18.095], [10.164, 6.629, 22.582], [4.917, 6.629, 22.604], [0.797, 2.705, 17.831], [5.318, 8.308, 18.505], [3.736, 3.088, 18.994], [2.819, 6.591, 17.056], [6.937, 7.992, 16.431], [10.221, 4.811, 18.406], [8.794, 3.128, 21.108], [9.942, 1.333, 18.512], [2.429, 1.38, 20.833], [10.205, 4.876, 20.63], [8.514, 1.308, 17.114], [2.432, 8.381, 20.835], [4.955, 4.882, 20.645], [1.924, 10.124, 15.496], [10.161, 10.133, 22.582], [7.676, 1.377, 20.83], [9.552, 7.156, 14.617], [7.526, 9.972, 16.394], [10.403, 9.337, 14.71], [3.945, 0.167, 14.453], [0.306, 6.251, 13.086], [3.527, 9.11, 13.203], [1.574, 5.13, 17.796], [1.443, 8.004, 17.59], [9.23, 4.825, 16.649], [8.528, 10.385, 14.675], [7.225, 1.288, 13.667], [0.028, 10.092, 12.69]]}, "structure_after_r2SCAN": {"cell_angstrom": [10.5, 10.5, 28.0], "elements": "O O O O O Si Si O O O O O O O Si O O Si O O O Si Si Si Si O O Si O O O Si O Si O O O O O O O Si O O O Si O Si O O Si Si O O Si O Si O O Si Si O O O Si O Si O O Si O Si Hf Hf Hf Hf Hf O O O O Hf O O Hf O Hf Hf Hf O O O O Hf O Hf O O O O O O O O O O O O O O O Hf Hf O Hf O Hf O O O Hf O Hf O O O O Hf O Hf O Hf Hf Hf O O O O O O O O O Hf Gd Sm Gd O O O O O Sm O", "tags": "1110111100111110000111101000101100000110110110000100000100101100011000012121212121222121221112221112222122112112122122121111221111112122122122111111111111", "positions_angstrom": [[5.986, 3.342, 12.631], [2.62, 9.63, 10.737], [2.31, 4.595, 10.098], [6.349, 4.383, 5.829], [6.963, 9.074, 9.222], [2.991, 8.404, 11.802], [2.145, 3.742, 11.471], [4.314, 7.677, 11.107], [3.03, 7.819, 6.182], [0.044, 4.913, 8.56], [10.33, 0.31, 10.058], [9.591, 4.572, 12.161], [7.034, 7.908, 11.532], [5.732, 5.646, 11.816], [4.886, 2.4, 11.838], [4.617, 9.996, 6.35], [5.6, 1.878, 5.836], [1.66, 4.864, 8.616], [2.139, 3.711, 7.584], [1.704, 7.446, 11.998], [8.123, 10.267, 11.432], [5.839, 4.896, 13.228], [2.639, 9.814, 9.147], [7.954, 4.515, 6.094], [5.758, 6.997, 10.983], [3.749, 8.804, 8.531], [10.024, 2.492, 7.515], [2.183, 3.877, 5.963], [5.054, 2.441, 10.256], [4.959, 3.397, 7.909], [5.097, 0.999, 12.573], [9.773, 3.205, 11.392], [3.728, 3.622, 5.533], [8.817, 10.15, 6.23], [9.662, 0.844, 5.498], [1.021, 2.878, 5.368], [1.15, 9.013, 8.528], [7.37, 2.838, 14.933], [6.23, 6.613, 9.459], [2.187, 6.271, 8.021], [0.858, 2.827, 11.241], [2.831, 4.683, 14.261], [5.723, 0.973, 8.308], [9.34, 8.474, 9.981], [3.182, 0.939, 8.835], [6.803, 7.678, 8.381], [1.872, 5.429, 5.554], [10.202, 9.527, 9.012], [5.679, 7.827, 7.212], [2.537, 3.296, 15.047], [5.149, 3.364, 6.281], [10.038, 2.383, 5.887], [9.385, 9.998, 7.731], [8.171, 4.303, 7.709], [5.798, 0.552, 6.726], [3.349, 2.842, 12.022], [9.48, 3.697, 8.457], [8.848, 3.365, 5.348], [9.242, 1.83, 12.126], [4.233, 8.568, 7.016], [7.857, 8.918, 10.57], [9.092, 3.181, 9.92], [7.244, 10.468, 6.346], [8.555, 5.945, 5.577], [9.135, 7.288, 6.296], [1.967, 4.679, 12.812], [4.569, 1.97, 8.806], [8.223, 7.359, 7.655], [0.26, 7.228, 6.474], [1.817, 6.752, 6.51], [8.934, 8.699, 5.495], [9.706, 0.316, 11.57], [0.863, 1.276, 22.002], [5.283, 4.876, 18.3], [3.457, 3.027, 20.917], [10.064, 8.421, 18.301], [8.706, 6.526, 20.894], [3.439, 1.21, 16.869], [2.341, 4.775, 20.622], [6.227, 6.573, 18.758], [7.586, 4.777, 20.609], [2.525, 3.186, 17.084], [4.828, 3.031, 22.391], [7.27, 10.021, 22.427], [6.122, 1.275, 22.013], [8.837, 9.982, 18.866], [3.458, 6.528, 20.914], [7.681, 3.221, 16.736], [8.704, 10.026, 20.893], [2.015, 3.024, 22.438], [6.934, 5.613, 14.158], [6.678, 5.018, 16.812], [9.135, 8.649, 16.606], [6.123, 4.776, 22.011], [10.072, 3.026, 22.369], [0.867, 4.774, 22.004], [3.829, 8.266, 16.764], [5.896, 0.167, 15.226], [0.742, 10.257, 18.183], [4.868, 1.283, 20.432], [4.868, 8.277, 20.43], [7.271, 6.526, 22.425], [2.013, 6.527, 22.431], [3.676, 9.996, 18.841], [7.587, 8.276, 20.606], [10.115, 1.28, 20.412], [6.08, 2.816, 17.989], [8.891, 3.115, 18.753], [10.115, 8.28, 20.414], [3.906, 4.795, 16.822], [4.386, 4.911, 13.948], [6.124, 8.274, 22.009], [7.841, 6.391, 15.726], [7.271, 3.028, 22.427], [0.867, 8.277, 22.002], [3.717, 6.548, 18.735], [3.456, 10.03, 20.914], [4.827, 10.03, 22.386], [2.136, 5.981, 14.968], [2.012, 10.027, 22.435], [2.392, 9.742, 17.222], [9.358, 6.523, 18.69], [4.881, 1.217, 18.339], [6.1, 10.115, 18.013], [10.074, 6.528, 22.368], [4.827, 6.528, 22.39], [0.686, 2.62, 17.629], [5.266, 8.179, 18.271], [3.631, 2.998, 18.801], [2.712, 6.498, 16.913], [6.675, 7.928, 16.45], [10.138, 4.704, 18.234], [8.704, 3.027, 20.894], [9.854, 1.239, 18.322], [2.339, 1.279, 20.619], [10.115, 4.775, 20.416], [8.428, 1.22, 16.941], [2.342, 8.28, 20.621], [4.865, 4.781, 20.431], [1.778, 10.088, 15.403], [10.071, 10.032, 22.368], [7.586, 1.276, 20.616], [9.439, 7.043, 14.509], [7.4, 9.893, 16.338], [10.319, 9.186, 14.663], [3.809, 0.256, 14.363], [0.257, 6.202, 12.988], [3.468, 9.032, 13.195], [1.49, 5.025, 17.644], [1.307, 7.901, 17.382], [9.132, 4.774, 16.509], [8.436, 10.215, 14.634], [7.217, 1.203, 13.545], [0.01, 10.008, 12.652]]}, "notes_on_the_results": {"known_limit": "Where our DFT code holds a lanthanide's 4f shell in the core, it uses pslibrary's PAW files with an added f projector. That projector was set by agreement with VASP, so a repeat in VASP isn't wholly independent. "}, "run_times": ["melt and quench of 2 cells with the learned potential PET-MAD, 64 runs (154 atoms): 2,703 to 4,880 s each on 4 vCPUs (AMD EPYC).", "r²SCAN relaxation in VASP, 128 runs (154 atoms): 825 to 3,685 s each on 16 vCPUs (AMD EPYC, Intel Xeon).", "HSE06 single point in VASP, 4 runs (154 atoms): 1,452 to 1,565 s each on 16 vCPUs (AMD EPYC)."]}